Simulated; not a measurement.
{"formula": "SrVF4", "space_group": "C2/c", "property": "band gap and magnetic moments under pressure", "method": {"name": "r²SCAN+U (U = 1 eV on V), from cells of slightly less and more volume with the shape and atoms relaxed, at 0 K", "program": "dft", "known_error": "In our tests of r²SCAN on nine mostly stiff crystals without moments, the gap's dE/d ln V was on average 1.0 eV from the measured one and its dE/dP 7 meV per GPa, though a soft crystal's error per GPa can be many times that, and those tests say nothing of a magnet's slopes."}, "notes": ["The remaining notes are on the crystal's structure and ground state.", "In our tests on five chlorides and bromides, the gap in r²SCAN with a U was up to 1.5 eV too narrow. We have tested no fluoride, whose gap may be several eV too narrow.", "r²SCAN+U can choose the wrong magnetic order, or give one to a crystal that really has none."], "structure": {"cell": {"a": 7.258, "b": 11.291, "c": 5.36, "beta": 127.47}, "sites": [["Sr", "4e", 0, 0.1393, 0.25], ["V", "4e", 0, 0.5783, 0.25], ["F", "8f", 0.1463, 0.2948, 0.6485], ["F", "8f", 0.234, 0.4651, 0.235]], "relaxed_in": "r²SCAN+U (U = 1 eV on V)", "starting_structure": "a calculated one from the Alexandria database"}, "values": {"gap_slope_with_pressure_meV_per_GPa": 33.7, "gap_slope_with_log_volume_eV": -2.31, "least_direct_gap_slope_with_log_volume_eV": -2.41, "log_moment_slope_with_log_volume": 0.05, "hydrostatic_bulk_modulus_GPa": 68.5}, "ground_state": {"method": "r²SCAN+U", "program": "dft", "energy_above_hull_meV_per_atom": 60, "band_gap_eV": 2.72, "magnetic_order": "antiferromagnetic"}, "notes_on_the_results": {"notes": ["With 2% less and more volume (steps of 0.02 in ln V), and the shape and atoms relaxed, in the same magnetic order, the pressure changes by +1.43 and −1.31 GPa, which is a bulk modulus of 68.5 GPa. Each 1% of volume changes a by 0.33%, b by 0.51% and c by 0.25%, and the angles too.", "The r²SCAN+U gap changes by +47 meV when squeezed and by −46 meV when stretched, so dE/d ln V is −2.31 eV and dE/dP is 33.7 meV per GPa.", "The least direct gap changes by +49 meV when squeezed and by −47 meV when stretched, so its dE/d ln V is −2.41 eV and its dE/dP is 35.1 meV per GPa.", "The integral of the spin density's size, which is 0.50 μB per atom, changes by −0.11% when squeezed and by +0.10% when stretched, so d ln m/d ln V is 0.05."]}, "run_times": {"this_property": ["r²SCAN+U relaxation in a fixed cell, 7 runs (12 atoms, 224 k-points, spin-polarised): from 48 s (2 steps) to 83 s (4 steps) on 16 vCPUs (Intel Xeon), summing to 7.3 min.", "r²SCAN+U single point with band energies, 3 runs (12 atoms, 224 k-points, bands at 67 k-points, spin-polarised): 31 to 44 s each on 16 vCPUs, summing to 1.9 min.", "Together these used 2.5 vCPU-hours."]}}